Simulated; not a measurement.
{"formula": "WRuIr2", "space_group": "Cmcm", "property": "relaxed structure and formation energy", "method": {"name": "r²SCAN", "program": "dft", "known_error": "On alloys and other crystals with few anions or none in our tests, it missed measured formation enthalpies by 0.05 eV per atom and volumes by 1.5% on average. Its competing phases and elements may have used any of our builds. Put on one zero, their energies agreed within 0.13 meV per atom in nine of ten, but about one magnetic run in fifty ended in another state."}, "notes": ["A learned potential took the relaxation's first steps, and DFT finished it. No distortion of lower symmetry was looked for, except any that an order of spins or orbitals brings, so the crystal may be unstable against one.", "The values with spin–orbit coupling rest on a further run, with no atom moved. All the others leave it out.", "The hull is built from a list of measured and predicted phases of these elements, in the same method. Most of those were relaxed by a learned potential and then loosely by DFT, which in a few left the potential's cell as it was.", "In our tests the cohesive energies of 22 transition metals missed by 0.4 eV per atom on average, and a compound carries its elements' errors in proportion.", "The states at the Fermi level are averaged over about 0.1 eV.", "The formation energy is relative to bcc W, hcp Ru and fcc Ir."], "values": {"formation_energy_eV_per_atom": -0.359, "energy_above_hull_meV_per_atom": 0, "cohesive_energy_eV_per_atom": 7.49, "band_gap_eV": 0.0, "states_at_fermi_level_per_eV_per_atom": 0.39, "unenhanced_sommerfeld_coefficient_mJ_per_K2_per_mol_of_atoms": 0.92, "density_g_per_cm3": 19.47, "volume_Å3_per_atom": 14.27, "magnetic_order": "none", "formation_energy_with_spin_orbit_eV_per_atom": -0.355, "band_gap_with_spin_orbit_eV": 0.0, "states_at_fermi_level_with_spin_orbit_per_eV_per_atom": 0.39, "dimensions_of_bonding": 3, "is_polar": false, "nearest_neighbours_Å": {"Ru–Ir": 2.69, "W–Ru": 2.7}, "neighbours": {"W": "4 Ru (2 at 2.70 and 2 at 2.73 Å) and 8 Ir (4 at 2.71, 2 at 2.73 and 2 at 2.77 Å) [anticuboctahedron]", "Ru": "8 Ir (4 at 2.69, 2 at 2.75 and 2 at 2.76 Å) and 4 W (2 at 2.70 and 2 at 2.73 Å) [anticuboctahedron]", "Ir": "4 Ru (2 at 2.69, 1 at 2.75 and 1 at 2.76 Å), 4 W (2 at 2.71, 1 at 2.73 and 1 at 2.77 Å) and 4 Ir (2 at 2.71, 1 at 2.72 and 1 at 2.75 Å) [anticuboctahedron]"}, "shortest_distances_of_other_pairs_Å": {"W–W": 3.83, "Ru–Ru": 3.85}, "lowest_mixture_of_other_formulas": [{"formula": "W2Ru3Ir3", "space_group": "Pm", "share_of_atoms": 0.5, "formation_energy_eV_per_atom": -0.305, "structure_is_from": "OQMD"}, {"formula": "W2RuIr5", "space_group": "Amm2", "share_of_atoms": 0.5, "formation_energy_eV_per_atom": -0.367, "structure_is_from": "OQMD"}], "energy_above_that_mixture_meV_per_atom": -23}, "structure": {"cell": {"a": 5.468, "b": 9.55, "c": 4.373}, "sites": [["W", "4c", 0, 0.1685, 0.25], ["Ru", "4c", 0, 0.6661, 0.25], ["Ir", "8g", 0.2484, 0.4163, 0.25]], "relaxed_in": "r²SCAN", "before_relaxation": {"source": "a guess, made by putting other elements into another crystal's structure, and relaxing or resizing it with learned potentials", "space_group": "Cmcm", "cell": {"a": 5.484, "b": 9.558, "c": 4.368}, "sites": [["W", "4c", 0, 0.1693, 0.25], ["Ru", "4c", 0, 0.6665, 0.25], ["Ir", "8g", 0.2485, 0.415, 0.25]]}}, "notes_on_the_results": {"notes": ["Learned potentials relaxed some other structures of this formula and put them higher, and DFT didn't calculate them, so one may still be lower. The nearest is in space group Ama2, and is estimated to lie about 15 meV per atom higher.", "The relaxed crystal is itself among the listed phases, one built by analogy with a form of WOsIr₂.", "No lower state came from starting with parallel or opposed spins."]}, "run_times": {"relaxation_and_ground_state": ["The learned potential PET-MAD, first guess at the structure, which DFT may not use (8 atoms): 13 s on 4 vCPUs (AMD EPYC).", "r²SCAN single point, 8 runs (8 atoms): from 6 s (300 k-points, light settings) to 22 s (300 k-points, spin-polarised, light settings) on 4 vCPUs (AMD EPYC), summing to 1.9 min.", "r²SCAN single point, 4 runs (16 atoms, spin-polarised, light settings): from 13 s to 20 s (both of those: 150 k-points) on 16 vCPUs (AMD EPYC), summing to 64 s.", "r²SCAN relaxation (8 atoms, 336 k-points, 6 steps): 8 s on 16 vCPUs (AMD EPYC).", "r²SCAN single point with band energies (8 atoms, 441 k-points, bands at 317 k-points): 9 s on 16 vCPUs (AMD EPYC).", "r²SCAN single point with density of states (8 atoms, 189 k-points, 1,512-point k-mesh for the density of states): 10 s on 16 vCPUs (AMD EPYC).", "r²SCAN+SOC single point with density of states (8 atoms, 189 k-points, 1,512-point k-mesh for the density of states): 34 s on 16 vCPUs (AMD EPYC).", "Together these used 42 vCPU-minutes."]}}